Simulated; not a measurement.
{"formula": "GdY2Pd3In3", "space_group": "Amm2", "property": "Bader charges", "method": {"name": "r²SCAN, with Bader's analysis of the density", "program": "our DFT code", "known_error": "In our tests on over 100 crystals, our DFT code's and VASP's mean charges of an element differed by 0.01 e in the median, and by about 0.3 e at most, in perchlorates, where our DFT code's match a calculation with all the electrons."}, "notes": ["Sites are numbered by element in the order of the structure's list, and are given only where an element's atoms differ by 0.05 e or more.", "A Bader charge is not an oxidation state: in a salt it's usually smaller, and in an alloy it also counts how the atoms share the space.", "Our own script averages the atoms' charges, and gives any maximum of the density on a bond between two like atoms of a non-metal or metalloid to those atoms.", "Electrons between the atoms, as in an electride, count as an atom's unless the density has a maximum there.", "The remaining notes are on the crystal's structure and ground state.", "r²SCAN can choose the wrong magnetic order in a metal."], "caution": "The crystal's structure or ground state is in some doubt; see the notes after the results.", "values": {"mean_charges_e": {"Gd": 1.52, "Y": 1.68, "Pd": -1.4, "In": -0.23}, "charges_of_unlike_sites_e": {"Pd1": -1.16, "Pd2": -1.51}, "mean_basin_volumes_Å3": {"Gd": 18.2, "Y": 16.1, "Pd": 25.1, "In": 23.8}}, "structure": {"cell": {"a": 3.854, "b": 13.307, "c": 7.688}, "sites": [["Gd", "2a", 0, 0, 0], ["Y", "4d", 0, 0.204, 0.386], ["Pd", "2a", 0, 0, 0.5923], ["Pd", "4e", 0.5, 0.1665, 0.0907], ["In", "2b", 0.5, 0, 0.335], ["In", "4e", 0.5, 0.1298, 0.7186]], "relaxed_in": "r²SCAN", "starting_structure": "a calculated one from the Open Quantum Materials Database"}, "ground_state": {"method": "r²SCAN", "program": "our DFT code", "energy_above_hull_meV_per_atom": 0, "magnetic_order": "ferromagnetic", "kind_of_order_is_decided_in_this_method": false}, "notes_on_the_results": {"notes": ["The remaining notes are on the crystal's structure and ground state.", "The magnetic order is undecided, since the lowest states are too close to rank with confidence."]}, "run_times": {"this_property": ["Our DFT code, r²SCAN single point with Bader charges (9 atoms, 588 k-points, spin-polarised): 2.6 min on 16 vCPUs (Intel Xeon)."]}}